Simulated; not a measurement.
{"formula": "ZrTiPt", "space_group": "Imma", "property": "electric field gradients and quadrupole couplings", "method": {"name": "r²SCAN", "program": "dft", "known_error": "These runs use the DFT code's usual PAW data, as the ground state did."}, "notes": ["The gradients are for atoms at rest. Vzz is the tensor's principal value of largest size. A coupling is the size of eQVzz/h, for the isotope's tabulated quadrupole moment Q (Stone, IAEA, INDC(NDS)-0833, 2021).", "Spin–orbit coupling is left out, which can move the gradients at and beside Pt. In our tests it moved some heavy elements' by next to nothing, and Bi's in Bi₂Se₃ by over half.", "We haven't compared a gradient at Pt with measurement, so the known error doesn't cover it.", "The gradients are those of the magnetic state, whose order, uneven filling of the orbitals or slight distortion can give a site a gradient or an asymmetry that the structure's symmetry forbids. Where it makes a site's atoms differ, the largest is given. An NQR line leaves out the hyperfine field of that order, which would split it."], "caution": "Some of these results are doubtful; see the notes after them.", "values": {"sites": {"Zr": {"Vzz_1e21_V_per_m2": 3.2, "asymmetry": 0.15, "isotope": "91Zr", "quadrupole_coupling_size_MHz": 13.6, "highest_NQR_line_MHz": 4.07}, "Ti": {"Vzz_1e21_V_per_m2": -2.22, "asymmetry": 0.92, "isotope": "49Ti", "quadrupole_coupling_size_MHz": 13.3, "highest_NQR_line_MHz": 2.58}, "Pt": {"Vzz_1e21_V_per_m2": 2.6, "asymmetry": 0.99}}}, "structure": {"cell": {"a": 5.319, "b": 5.444, "c": 7.404}, "sites": [["Zr", "4e", 0, 0.25, 0.6258], ["Ti", "4c", 0.25, 0.25, 0.25], ["Pt", "4a", 0, 0, 0]], "relaxed_in": "r²SCAN", "starting_structure": "a calculated one from the Alexandria database"}, "ground_state": {"method": "r²SCAN", "program": "dft", "energy_above_hull_meV_per_atom": 30, "magnetic_order": "antiferromagnetic", "kind_of_order_is_decided_in_this_method": false}, "notes_on_the_results": {"notes": ["By Löwdin's projections in the DFT code, Pt's d orbitals hold 8.84 electrons, and dxy + dx²−y² − (dxz + dyz)/2 − dz² is +0.05, with z along the axis of Vzz. These counts move charge from anions to cations, so they compare only between sites with like neighbours, and to about 0.03 electron. A positive imbalance makes Vzz more positive, but uneven p orbitals, which aren't counted, often outweigh it.", "The gradient at Pt is what is left of large parts that cancel.", "At Zr and Ti, a coarser mesh of k-points may change the gradient by up to a quarter, or by 0.04 × 10²¹ V/m² where it is small.", "Where the asymmetry is near 1, Vzz's sign and axis say little.", "The remaining notes are on the crystal's structure and ground state.", "The magnetic order is undecided, since the lowest states are too close to rank with confidence. DFT often gives a metal weak moments that the real one lacks, so this one's may not be real."]}, "run_times": {"this_property": ["r²SCAN single point with electric field gradients (12 atoms, 864 k-points, spin-polarised): 2.1 min on 16 vCPUs (Intel Xeon).", "r²SCAN single point with electric field gradients on a coarser k-mesh as a check (12 atoms, 420 k-points, spin-polarised): 2.4 min on 4 vCPUs (Intel Xeon).", "r²SCAN single point (12 atoms, 504 k-points, spin-polarised): 46 s on 16 vCPUs (AMD EPYC).", "Together these used 55 vCPU-minutes."]}}